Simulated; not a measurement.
{"step": "CO2* → CO* + O*", "covered_by": "O*, 18 in the cell, or 16.7 a nm²", "face": "RuAl(100)", "about": "Part of a network of reactions for the thermal atomic layer deposition of RuAl on itself. The slab was cut from the crystal at rev-vdW-DF2's lattice (a = 2.993 Å), and is 8.8 Å thick, with its lowest 57% of atoms held and Al outermost. In rev-vdW-DF2 it had the lowest surface energy of 8 endings of 5 low-index faces that aren't polar, each in its smallest cell, at chemical potentials midway between those of the film's equilibria with its two neighbouring solids. In rev-vdW-DF2's tests of this slab with Cl, CO and an adatom, a finer k-mesh than the energies' moved an energy of adsorption by up to 0.02 eV (0.9%), a wider cell (where the site was the same) by 0.02 eV (0.9%), and more held layers by 0.02 eV (1.2%), where the percentages are of those energies' mean size.", "method": "Plane-wave PAW DFT in our DFT code. rev-vdW-DF2 made the structures and vibrations, from starts that learned potentials proposed, and r²SCAN+rVV10, optB88-vdW and RPBE are single points on those structures. optB88-vdW is close kin to rev-vdW-DF2, so their agreement shows little. RPBE has no dispersion, so it binds large fragments too weakly, to the slab and to each other. A star marks what is adsorbed. Energies are electronic, with no zero-point energy unless they say so. PET-MAD ran with D3 dispersion. The slab is Al48Ru36, with its lowest 48 atoms held, in a cell of 1.07 nm² by 27.5 Å, with a dipole correction. Its k-mesh is 2×2 shifted for structures and 3×3 for energies, which are extrapolated from a Gaussian smearing of 0.2 eV. Each energy had a search for lower electronic states. rev-vdW-DF2's also tested for a magnet, and the other methods have spin only where it found one. In a bond or a structure the slab's atoms are marked (s) and the layer's (l), and z is from the slab's highest atom under the layer alone. Atoms count as bonded within 1.22 times the sum of their covalent radii plus 0.1 Å, and hollows of different stacking aren't told apart. Wavenumbers are with the slab held still, so by the reduced mass the stretch of a bond to one of its atoms is too low, by up to about half where that atom is much the lighter. The layer is held still too, so the stretch of a heavy atom's bond to one of its light atoms can be several times too low. The layer's copies are spectators, and whatever the equation names is added to them. Every structure has that same count, which stay whole on the slab but are arranged anew, and its energy is taken against the layer alone, as its own search arranged it, which needn't be the lowest way. What is added can squeeze the spectators into the rest of a small cell, which can cost more than on a wide face at this coverage. Only a metal atom that is added, bare or in a complex, may bond to spectators, and not if one of its ligands is their like. Any other bond to one counts as another species, and so as another step. Whether such a layer would form, or last at a process's temperature, isn't tested here. Each reactant and product is at its lowest found, in a cell of its own with the whole layer.", "the_layer_alone_in_rev-vdW-DF2": {"copies_by_their_bonds": {"O to 2 Al and 2 Ru": 6, "O to 2 Al": 6, "O to 3 Al and 1 Ru": 6}, "copies_under_a_slab_atom": 6, "it_rebuilds_the_face": "It moves atoms of the slab by up to about 1.1 Å."}, "search": "The learned potential PET-MAD began 36 scans and 80 guesses with the bonds half made, tried tops in 128 further arrangements of the spectators, and refined the lowest. DFT tried 1 of its lowest paths, and a lower one may exist. Moves between sites, of the spectators too, are taken to be faster than the step.", "known_errors": ["Against 15 barriers of small molecules on Ru, Rh, Ir and NiAl, derived from measurements (three are those of functionals that match molecular beams, one of them RPBE), the mean absolute error was 0.41 eV (46% of the mean size) in rev-vdW-DF2, 0.50 (55%) in r²SCAN+rVV10, 0.35 (39%) in optB88-vdW and 0.16 (18%) in RPBE. On average rev-vdW-DF2 put the 7 from the gas 0.56 eV (77%) too low, the 5 splittings on the surface 0.29 eV (31%) too low and the 3 recombinations 0.28 eV (22%) too high. In rev-vdW-DF2, 29 differences between them of over 0.2 eV (0.87 on average) were 58% off, and 86% had the right sign. So rev-vdW-DF2 missed our pass mark (0.2 eV and 25%, with differences under 50% off and 85% right in sign). RPBE met it. Trends between faces are barely tested. No measured case had a halogen, a precursor or a large ligand, or was on Mo or a silicide.", "That check is of clean faces. Among spectators only two values were checked, water's binding among O on Ru and CO's barrier to burning among O on Rh (with 0.44 of a layer, against the measured 0.5), and the mean absolute error was 0.18 eV (20% of the mean size) in rev-vdW-DF2, 0.33 (37%) in r²SCAN+rVV10, 0.18 (21%) in optB88-vdW and 0.27 (30%) in RPBE. These are too few for a pass.", "A lower arrangement may exist. A fragment that is no step's reactant has seldom had such a start.", "Of 161 random states and tops on covered faces, a search twice as long from another seed found one lower by over 0.1 eV for 29 (18%), by 1.12 eV at most, and only a higher one for 25. It found one for 1 of the 2 that had none.", "In 14 random cases with no spin in the narrower cells, VASP's r²SCAN+rVV10 gave the saddles' heights over their two ends within 0.008 eV of this program's on average (1.0% of their mean size), and 0.04 eV at worst."], "outcome": "The top is a saddle that was converged on DFT's forces, with a negative curvature along its mode. DFT relaxations from its two sides gave the structures before and after it. Those could stop at 0.05 eV/Å, so either may be a shelf and no true minimum.", "top_above_the_free_molecule_eV": {"covered": {"r²SCAN+rVV10": -1.88, "optB88-vdW": -1.62, "RPBE": -0.82, "signs": "agree"}, "clean": {"rev-vdW-DF2": -0.71, "r²SCAN+rVV10": -0.6, "optB88-vdW": -0.84, "RPBE": -0.11}}, "rise_of_the_top_from_the_clean_face_eV": {"r²SCAN+rVV10": -1.28, "optB88-vdW": -0.78, "RPBE": -0.72, "signs": "agree"}, "in_rev-vdW-DF2": {"apart": {"O*": "O to 2 Al"}, "along_the_path": {"before": {"eV_against_the_top_on_the_structures_mesh": -0.23, "parting_O1–C2_Å": 1.38, "bonded": "O to 1 Al; C to 1 Al"}, "top": {"eV_against_the_top_on_the_structures_mesh": 0.0, "parting_O1–C2_Å": 1.55, "bonded": "O to 2 Al; C to 1 Al"}, "after": {"eV_against_the_top_on_the_structures_mesh": -0.94, "parting_O1–C2_Å": 2.66, "bonded": "O to 2 Al; C to 1 Al"}}, "at_the_top": {"bonds_to_the_slab_Å": {"O1–Al(s)": [1.72, 2.26], "C2–Al(s)": [1.98]}, "own_bonds_Å": {"O1–C2": 1.55, "C2–O3": 1.18}, "bader_charge_e": -1.6, "bader_charges_e": {"O1": -1.33, "C2": 0.84, "O3": -1.1}, "work_function_eV": {"the_layer_alone": 5.47, "with_it": 6.21}, "to_the_nearest_spectators_Å": ["O1–O(l) 2.70", "O1–O(l) 2.78", "O1–O(l) 2.89"], "structure_Å": "O1 0.00 0.00 1.69; C2 -0.76 1.13 2.42; O3 -0.48 1.39 3.54; Al(s) -1.61 1.19 0.64; Al(s) 1.32 -0.05 0.58; O(l) 0.77 -1.52 -0.41; O(l) -1.78 -0.34 -0.42; O(l) 1.75 1.75 0.20"}}, "notes": ["CO2* has no energy on this layer, as no calculation of it there had given one."], "notes_on_the_results": {"doubts": ["O*, with the layer, moves an atom of the slab by about 1.69 Å, so it doesn't simply lie on the face as that was cut.", "The top, with the layer, moves an atom of the slab by about 1.72 Å, so it doesn't simply lie on the face as that was cut."]}, "run_times": ["a search for a fragment's layers with the learned potential PET-MAD (109 atoms): 3,048 s on 16 vCPUs (AMD EPYC).", "anneals by molecular dynamics, and relaxations with a learned potential, and not DFT (102 atoms): 70 s on one shared H100.", "relaxations with a learned potential, and not DFT (102 atoms): 1 s on one shared H100.", "rev-vdW-DF2 relaxation of a slab in our DFT code, 2 runs (102 atoms): 47 to 79 s each on 16 vCPUs (AMD EPYC).", "rev-vdW-DF2 single point on a slab in our DFT code, with a search for lower electronic states, 6 runs (102 to 105 atoms): 36 to 1,053 s each on 16 vCPUs (AMD EPYC, Intel Xeon).", "a search for a fragment's poses with the learned potential PET-MAD (87 atoms): 324 s on 16 vCPUs (AMD EPYC).", "a search for a step's saddles with the learned potential PET-MAD, 2 runs (87 to 105 atoms): 698 to 2,461 s each on 16 vCPUs (AMD EPYC).", "a search for a fragment's poses among spectators with the learned potential PET-MAD (105 atoms): 1,282 s on 16 vCPUs (Intel Xeon).", "rev-vdW-DF2 search for a saddle and its ends in our DFT code, with the learned potential PET-MAD choosing the steps (105 atoms): 576 s on 16 vCPUs (Intel Xeon).", "r²SCAN+rVV10 single point on a slab in our DFT code, with a search for lower electronic states, 3 runs (102 to 105 atoms): 155 to 321 s each on 16 vCPUs (AMD EPYC, Intel Xeon).", "optB88-vdW single point on a slab in our DFT code, with a search for lower electronic states, 3 runs (102 to 105 atoms): 43 to 162 s each on 16 vCPUs (AMD EPYC, Intel Xeon).", "RPBE single point on a slab in our DFT code, with a search for lower electronic states, 3 runs (102 to 105 atoms): 47 to 57 s each on 16 vCPUs (AMD EPYC).", "rev-vdW-DF2 force constants of an adsorbate by finite differences in our DFT code (105 atoms): 479 s on 16 vCPUs (Intel Xeon)."]}